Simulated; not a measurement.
{"formula": "CsAg5Te3", "space_group": "P4_2/mnm", "property": "core-level shift in X-ray photoemission", "of": {"line": "Ag 3d", "reference": "silver, in space group 225"}, "method": {"name": "r²SCAN without spin–orbit coupling, with a core electron taken out of one atom in a supercell of 108 atoms, and the valence electrons relaxed (ΔSCF). Our own script subtracts the reference crystal's result", "program": "VASP 6.6.1, with our DFT code and pydefect 0.10.1 for a charged supercell's images", "known_error": "In our tests on 31 lines of mostly covalent crystals with a gap and no oxygen or halogen, it missed the measured shifts by 0.3 eV on average, usually too high, and by about 0.9 in diamond, AlN and ZnS, while in ionic oxides most shifts were about 1 eV too high."}, "notes": ["The hole leaves the supercell charged. The screening part includes a correction of +0.14 eV for its periodic images, with the electrons' permittivity of 9.9 to 10.2 that our DFT code gives in r²SCAN.", "Counted from the valence band's top, as the known error's measurements of such crystals are too, a shift tells as much of that top as of the atom's charge. Counted from the Fermi level, as most spectra are, the line would lie higher by up to that top's real distance from the conduction band. The top is r²SCAN's, whose error differs between kinds of state, so a small shift between two crystals with unlike tops may be the functional's.", "If the valence band's top is mainly of the p states of Te, spin–orbit coupling would raise it, and the shift with it, by tenths of an eV.", "The sites of Ag are numbered as the structure lists them, and a value without a site is the mean over its atoms.", "A positive shift is a higher binding energy than the reference's. The initial-state part is from the level's depth in the ground state, and the screening part is positive where the hole is screened less well than in the reference. Satellites, vibrations and surfaces are left out.", "The level's depth is from the crystal's own cell, and the screening part from two runs of the supercell with the same settings, with the hole and without. There the hole's atom is a species of its own, and the others may have softer PAW files.", "The reference was calculated at its measured structure.", "The remaining notes are on the crystal's structure and ground state.", "The ground state's band edges weren't searched for again with spin–orbit coupling, so its gap with that may be too wide. The ground state's two gaps alone don't show whether spin–orbit coupling has inverted the bands.", "r²SCAN+rVV10 puts Cu's and Ag's filled d levels too high, so such a compound's gap is typically 0.6 to 1.1 eV too narrow, and can close."], "values": {"binding_energy_from_the_valence_band_top_eV": 368.52, "binding_energy_shift_eV": 0.22, "initial_state_part_eV": -0.38, "screening_part_eV": 0.61, "binding_energy_from_the_valence_band_top_by_site_eV": {"Ag1": 368.18, "Ag2": 368.81, "Ag3": 368.41}, "binding_energy_shift_by_site_eV": {"Ag1": -0.12, "Ag2": 0.51, "Ag3": 0.11}, "initial_state_part_by_site_eV": {"Ag1": -0.78, "Ag2": -0.04, "Ag3": -0.53}, "screening_part_by_site_eV": {"Ag1": 0.66, "Ag2": 0.55, "Ag3": 0.64}, "counted_from": "the valence band's top", "reference_counted_from": "the Fermi level"}, "structure": {"cell": {"a": 14.619, "c": 4.547}, "sites": [["Cs", "4f", 0.1114, 0.1114, 0], ["Ag", "4g", 0.1802, 0.8198, 0], ["Ag", "8i", 0.0143, 0.3977, 0], ["Ag", "8i", 0.211, 0.415, 0], ["Te", "4f", 0.3998, 0.3998, 0], ["Te", "8i", 0.1765, 0.6146, 0]], "relaxed_in": "r²SCAN+rVV10", "starting_structure": "a measured one from the Crystallography Open Database"}, "ground_state": {"method": "r²SCAN+rVV10", "program": "our DFT code", "energy_above_hull_meV_per_atom": 0, "magnetic_order": "none"}, "notes_on_the_results": {"notes": ["In r²SCAN, whose gaps are usually too narrow, the hole at Ag2 pulls an empty level down to the valence band, and 0.1 electrons fall into it. That makes the energy less sure than usual. If a real hole does so too, its line has satellites, and this is the energy of its best screened part."]}, "run_times": {"this_property": ["Our DFT code, r²SCAN DFPT permittivity and Born charges with their ground state (36 atoms, 32 k-points, 108-point k-mesh for the density and further k-points of its own for the field's response): 3.7 min on 32 vCPUs (Intel Xeon).", "pydefect, image-charge correction: 1 s on 4 vCPUs (AMD EPYC).", "Its runs, timed or not, include those on its reference."]}}